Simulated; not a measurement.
{"formula": "C20H28CoNa2O26", "space_group": "P-1", "property": "Bader charges", "method": {"name": "r²SCAN+U+rVV10 (U = 2.3 eV on Co), with Bader's analysis of the density", "program": "our DFT code", "known_error": "In our tests on over 100 crystals, our DFT code's and VASP's mean charges of an element differed by 0.01 e in the median, and by about 0.3 e at most, in perchlorates, where our DFT code's match a calculation with all the electrons."}, "notes": ["Sites are numbered by element in the order of the structure's list, and are given only where an element's atoms differ by 0.05 e or more.", "A Bader charge is not an oxidation state: in a salt it's usually smaller, and in an alloy it also counts how the atoms share the space.", "Our own script averages the atoms' charges, and gives any maximum of the density on a bond between two like atoms of a non-metal or metalloid to those atoms.", "The remaining notes are on the crystal's structure and ground state.", "In our tests on oxides, the gap in r²SCAN with a U missed measured ones by 0.5 eV on average, and was about as often too wide as too narrow.", "r²SCAN+U+rVV10 can choose the wrong magnetic order, or give one to a crystal that really has none.", "With a U, an order of the d orbitals can distort a crystal far more than it really does."], "caution": "The crystal's structure or ground state is in some doubt; see the notes after the results.", "values": {"mean_charges_e": {"Na": 0.91, "Co": 1.49, "H": 0.57, "C": 0.68, "O": -1.26}, "charges_of_unlike_sites_e": {"H1": 0.67, "H2": 0.65, "H3": 0.64, "H4": 0.14, "H5": 0.64, "H6": 0.65, "H7": 0.62, "H8": 0.64, "H9": 0.62, "H10": 0.64, "H11": 0.14, "H12": 0.64, "H13": 0.64, "H14": 0.67, "C1": 1.74, "C2": -0.03, "C3": 1.72, "C4": -0.01, "C5": -0.04, "C6": -0.04, "C7": -0.01, "C8": 1.74, "C9": -0.04, "C10": 1.72}, "mean_basin_volumes_Å3": {"Na": 8.7, "Co": 9.3, "H": 2.2, "C": 7.6, "O": 17.5}}, "structure": {"cell": {"a": 7, "b": 10.229, "c": 10.647, "alpha": 86.66, "beta": 71.75, "gamma": 78.1}, "sites": [["Na", "2i", 0.3179, 0.6727, 1], ["Co", "1a", 0, 0, 0], ["H", "2i", 0.0364, 0.1601, 0.5019], ["H", "2i", 0.0409, 0.0611, 0.7399], ["H", "2i", 0.0606, 0.2265, 0.0773], ["H", "2i", 0.1227, 0.4982, 0.7484], ["H", "2i", 0.1391, 0.2243, 0.9212], ["H", "2i", 0.2125, 0.9368, 0.7403], ["H", "2i", 0.2377, 0.3994, 0.0766], ["H", "2i", 0.2928, 0.0646, 0.2543], ["H", "2i", 0.3122, 0.3985, 0.9235], ["H", "2i", 0.3337, 0.9388, 0.0772], ["H", "2i", 0.3704, 0.5013, 0.2674], ["H", "2i", 0.4091, 0.9394, 0.9215], ["H", "2i", 0.4585, 0.9377, 0.2552], ["H", "2i", 0.4637, 0.8415, 0.504], ["C", "2i", 0.0388, 0.2784, 0.3286], ["C", "2i", 0.1089, 0.6131, 0.5781], ["C", "2i", 0.1321, 0.722, 0.3431], ["C", "2i", 0.1775, 0.4988, 0.6417], ["C", "2i", 0.1812, 0.6141, 0.4383], ["C", "2i", 0.3115, 0.3853, 0.5776], ["C", "2i", 0.3152, 0.5006, 0.3742], ["C", "2i", 0.3628, 0.2754, 0.6706], ["C", "2i", 0.3831, 0.3861, 0.4378], ["C", "2i", 0.4692, 0.7204, 0.6575], ["O", "2i", 0.0197, 0.8373, 0.3894], ["O", "2i", 0.0311, 0.2019, 0.9986], ["O", "2i", 0.093, 0.3025, 0.2082], ["O", "2i", 0.0961, 0.9977, 0.7981], ["O", "2i", 0.1035, 0.1664, 0.3752], ["O", "2i", 0.1975, 0.6999, 0.224], ["O", "2i", 0.2974, 0.2992, 0.7914], ["O", "2i", 0.3032, 0.9122, 0.9986], ["O", "2i", 0.3272, 0.4372, 0.0004], ["O", "2i", 0.4047, 0.0005, 0.1954], ["O", "2i", 0.4047, 0.8365, 0.6122], ["O", "2i", 0.4109, 0.6964, 0.7758], ["O", "2i", 0.4701, 0.1625, 0.6233]], "relaxed_in": "r²SCAN+U+rVV10 (U = 2.3 eV on Co)", "starting_structure": "a measured one from the Crystallography Open Database"}, "ground_state": {"method": "r²SCAN+U+rVV10", "program": "our DFT code", "energy_above_hull_meV_per_atom": 89, "magnetic_order": "ferromagnetic", "kind_of_order_is_decided_in_this_method": false}, "notes_on_the_results": {"notes": ["The basins leave out 2% of the cell, where the density is under 0.001 electrons per bohr³.", "The remaining notes are on the crystal's structure and ground state.", "Its volume ends 6% smaller than in the measured structure from which it began. The calculation leaves out thermal and zero-point expansion.", "The crystal's relaxation began in space group C2/m with 77 atoms in the primitive cell, and didn't keep that symmetry.", "The magnetic order is undecided, since the lowest states are too close to rank with confidence. The spins lie 7.0 Å or more apart and hardly couple, so they would be paramagnetic at all but the lowest temperatures."]}, "run_times": {"this_property": ["Our DFT code, r²SCAN+U+rVV10 single point with Bader charges (77 atoms, 72 k-points, spin-polarised): 4.7 min on 16 vCPUs (AMD EPYC)."]}}